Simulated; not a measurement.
{"formula": "Ba4B11O20F", "space_group": "Cmc2_1", "property": "relaxed structure and ground state", "method": {"name": "MS2", "program": "VASP 6.6.1", "in_general": "The crystal is relaxed with density functional theory in VASP, a plane-wave PAW code, using MS2, a meta-GGA functional, with spin. DFT starts from a learned potential's guess (PET-MAD or PET-OMat) where that lies near the starting structure, and from the starting structure too where the guess goes far. A few collinear magnetic orders are tried wherever a moment survives, and the relaxation keeps the starting symmetry unless such an order lowers it. All this is at 0 K, for perfectly ordered crystals, without zero-point energy, spin–orbit coupling, a Hubbard U or long-range dispersion forces. VASP gives the energies, forces and stresses, and our own optimiser moves the atoms and the cell, with the stress corrected for the finite cutoff. In our tests, runs on one structure settled in states up to 0.17 eV per atom apart, and volumes were up to 8% too small."}, "values": {"volume_Å3_per_atom": 12.12, "density_g_per_cm3": 3.83, "formation_energy_eV_per_atom": -2.764, "band_gap_eV": 5.4, "least_direct_gap_eV": 5.4, "magnetic_order": "none"}, "structure": {"cell": {"a": 18.837, "b": 10.724, "c": 8.64}, "sites": [["Ba", "4a", 0, 0.0848, 0], ["Ba", "4a", 0, 0.3292, 0.365], ["Ba", "8b", 0.1727, 0.2515, 0.6993], ["B", "4a", 0, 0.3266, 0.775], ["B", "8b", 0.0652, 0.4146, 0.0067], ["B", "8b", 0.1485, 0.2527, 0.0985], ["B", "8b", 0.1638, 0.0988, 0.3089], ["B", "8b", 0.1809, 0.0318, 0.0443], ["B", "8b", 0.1895, 0.4663, 0.0252], ["O", "4a", 0, 0.2434, 0.6591], ["O", "4a", 0, 0.4743, 0.0501], ["O", "8b", 0.0631, 0.3664, 0.844], ["O", "8b", 0.08, 0.311, 0.1108], ["O", "8b", 0.1218, 0.4893, 0.5141], ["O", "8b", 0.1432, 0.1429, -0.0025], ["O", "8b", 0.155, 0.0797, 0.4638], ["O", "8b", 0.166, 0.0007, 0.2088], ["O", "8b", 0.1722, 0.2181, 0.257], ["O", "8b", 0.2031, 0.3404, 0.035], ["O", "8b", 0.2423, 0.4466, 0.5246], ["F", "4a", 0, 0.0876, 0.2947]], "relaxed_in": "MS2", "starting_structure": "a measured one from the Crystallography Open Database", "before_relaxation": {"space_group": "Cmc2_1", "cell": {"a": 18.811, "b": 10.715, "c": 8.603}, "sites": [["Ba", "4a", 0, 0.0865, 0], ["Ba", "4a", 0, 0.3266, 0.3717], ["Ba", "8b", 0.1743, 0.2508, 0.7132], ["B", "4a", 0, 0.3301, 0.7835], ["B", "8b", 0.0645, 0.4166, 0.0134], ["B", "8b", 0.1469, 0.2542, 0.1118], ["B", "8b", 0.1617, 0.0993, 0.3238], ["B", "8b", 0.1805, 0.0322, 0.059], ["B", "8b", 0.1903, 0.4664, 0.0361], ["O", "4a", 0, 0.2413, 0.6697], ["O", "4a", 0, 0.4785, 0.0554], ["O", "8b", 0.0621, 0.3686, 0.8509], ["O", "8b", 0.079, 0.3133, 0.1162], ["O", "8b", 0.1223, 0.4896, 0.5211], ["O", "8b", 0.143, 0.1431, 0.0106], ["O", "8b", 0.1534, 0.0794, 0.4788], ["O", "8b", 0.1665, 0.0025, 0.2238], ["O", "8b", 0.168, 0.2201, 0.2725], ["O", "8b", 0.2033, 0.3413, 0.0495], ["O", "8b", 0.2431, 0.4474, 0.5357], ["F", "4a", 0, 0.0881, 0.2976]]}}, "measured": ["Measured at an unlisted temperature: a = 18.811 Å, b = 10.715 Å and c = 8.603 Å (Wu et al., Journal of the American Chemical Society, 2013; COD 4119492). The relaxed volume is 0.7% larger. In the measured cell, the relaxed fractional coordinates put every atom within 0.10 Å of its measured place."], "notes_on_the_results": {"notes": ["Relaxed Ba₄B₁₁O₂₀F: space group Cmc2_1, 72 atoms in the primitive cell, 12.12 Å³ per atom, 3.83 g/cm³", "Neighbours: Ba1 has 2 F at 2.55 and 2.56 Å and 9 O (4 at 2.77 to 3.01 and 5 at 3.40 to 3.51 Å) [3 more O at 3.72 to 3.78 Å]. Ba2 has 7 O (4 at 2.65 to 2.70 and 3 at 3.13 to 3.14 Å) and 1 F at 2.66 Å [4 more O at 3.48 to 3.58 Å]. Ba3 has 10 O at 2.71 to 3.27 Å [3 more O at 3.84 to 3.94 Å]. B1, B4 and B6 have 3 O at 1.34 to 1.40 Å. B2, B3 and B5 have 4 O at 1.43 to 1.50 Å. O1 has 1 B at 1.34 Å and 4 Ba (1 at 2.70, 2 at 3.27 and 1 at 3.40 Å). O2 and O4 have 2 B at 1.43 to 1.46 Å (117 to 118° apart) and 2 Ba (1 at 2.65 to 2.67 and 1 at 3.01 to 3.13 Å). O3, O7, O8, O9 and O11 have 2 B at 1.36 to 1.50 Å (116 to 127° apart) and 1 Ba at 2.71 to 2.98 Å. O5 and O10 have 2 B at 1.36 to 1.50 Å (116 to 121° apart) and 2 Ba at 2.91 to 3.16 Å. O6 has 2 B at 1.45 and 1.47 Å (117° apart) and 2 Ba at 2.77 and 2.88 Å. F has 3 Ba (1 at 2.55, 1 at 2.56 and 1 at 2.66 Å). The shortest Ba–B distance is 3.24 Å.", "DFT ends in this structure both from the starting structure and from a learned potential's guess.", "Formation energy: −2.764 eV per atom, from bcc Ba (space group Im-3m), α-rhombohedral B (space group R-3m), O₂ molecules and F₂ molecules.", "Magnetism: no moments survive from a start with parallel spins.", "Band gap (MS2): 5.40 eV, direct, at Γ. The valence bands are as high at a point near k = (0.45, 0, 0.27), to within 0.01 eV. Here k is in the reciprocal axes of the conventional cell."]}, "run_times": {"this_calculation": ["The learned potential PET-MAD, first guess at the structure, which DFT may not use (72 atoms): 32 s on 4 vCPUs (AMD EPYC).", "VASP, MS2 single point, 3 runs (72 atoms): from 14 min (9 k-points, spin-polarised, light settings) to 22 min (36 k-points) on 16 vCPUs (AMD EPYC), summing to 52 min.", "The learned potential PET-OMat, finite-difference Hessian to precondition DFT's relaxation, 2 runs (72 atoms): 31 to 34 s each on 4 vCPUs (Intel Xeon).", "VASP, MS2 relaxation, 2 runs (72 atoms): 23 min (6 k-points, 5 steps) and 46 min (9 k-points, 7 steps) on 16 vCPUs (AMD EPYC).", "VASP, MS2 single point with band energies (72 atoms, 16 k-points, bands at 54 k-points): 62 min on 16 vCPUs (AMD EPYC).", "Together these used 49 vCPU-hours."]}}